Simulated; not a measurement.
{"formula": "Sr2Zn7F18", "space_group": "P-1", "property": "relaxed structure and formation energy", "method": {"name": "r²SCAN", "program": "dft", "known_error": "On oxides and halides in our tests, it missed measured formation enthalpies by 0.07 eV per atom and volumes by 1% on average. Its competing phases and elements may have used any of our builds. Put on one zero, their energies agreed within 0.13 meV per atom in nine of ten, but about one magnetic run in fifty ended in another state."}, "notes": ["A learned potential took the relaxation's first steps, and DFT finished it. No distortion of lower symmetry was looked for, except any that an order of spins or orbitals brings, so the crystal may be unstable against one.", "The hull is built from a list of measured and predicted phases of these elements, in the same method. Most of those were relaxed by a learned potential and then loosely by DFT, which in a few left the potential's cell as it was.", "A label such as Zn1 counts that element's sites, in the structure's order.", "The formation energy is relative to fcc Sr (ferromagnetic in r²SCAN, unlike the real metal; the moments lower that metal by about 8 meV per Sr atom), hcp Zn and F₂ molecules.", "Our list of phases has no other structure of this formula, so none was compared.", "The gap of a halide in r²SCAN is typically 25 to 35% too narrow, by our tests."], "structure": {"cell": {"a": 6.853, "b": 7.215, "c": 7.392, "alpha": 94.55, "beta": 93.98, "gamma": 115.88}, "sites": [["Sr", "2i", 0.3188, 0.7005, 0.1262], ["Zn", "1a", 0, 0, 0], ["Zn", "2i", 0.1817, 0.3779, 0.7017], ["Zn", "2i", 0.1994, 0.8728, 0.6769], ["Zn", "2i", 0.392, 0.2738, 0.375], ["F", "2i", 0.0696, 0.286, 0.9367], ["F", "2i", 0.0829, 0.1169, 0.2687], ["F", "2i", 0.1175, 0.7666, 0.4179], ["F", "2i", 0.1218, 0.616, 0.7956], ["F", "2i", 0.2975, 0.0215, 0.9495], ["F", "2i", 0.3116, 0.1806, 0.627], ["F", "2i", 0.313, 0.5107, 0.475], ["F", "2i", 0.4858, 0.0617, 0.3097], ["F", "2i", 0.4939, 0.5556, 0.8296]], "relaxed_in": "r²SCAN", "before_relaxation": {"source": "a guess, made by putting other elements into another crystal's structure, and relaxing or resizing it with learned potentials", "space_group": "P-1", "cell": {"a": 6.793, "b": 7.196, "c": 7.435, "alpha": 94.23, "beta": 94.26, "gamma": 115.18}, "sites": [["Sr", "2i", 0.319, 0.7016, 0.1285], ["Zn", "1a", 0, 0, 0], ["Zn", "2i", 0.1815, 0.3778, 0.7026], ["Zn", "2i", 0.202, 0.8737, 0.6758], ["Zn", "2i", 0.3908, 0.2762, 0.3753], ["F", "2i", 0.0651, 0.2846, 0.935], ["F", "2i", 0.0817, 0.1175, 0.2666], ["F", "2i", 0.1176, 0.7645, 0.4192], ["F", "2i", 0.1268, 0.6188, 0.7972], ["F", "2i", 0.3004, 0.0261, 0.9459], ["F", "2i", 0.3102, 0.1803, 0.6245], ["F", "2i", 0.3121, 0.511, 0.4764], ["F", "2i", 0.4817, 0.0603, 0.3094], ["F", "2i", 0.4964, 0.5498, 0.8265]]}}, "values": {"formation_energy_eV_per_atom": -2.936, "energy_above_hull_meV_per_atom": 21, "cohesive_energy_eV_per_atom": 4.04, "band_gap_eV": 4.92, "gap_is_direct": false, "least_direct_gap_eV": 4.93, "density_g_per_cm3": 4.97, "volume_Å3_per_atom": 12.06, "magnetic_order": "none", "dimensions_of_bonding": 3, "is_polar": false, "nearest_neighbours_Å": {"Zn–F": 1.94, "Sr–F": 2.56}, "neighbours": {"Sr": "12 F at 2.56 to 3.02 Å [SrF₁₂ anticuboctahedron]", "Zn1, Zn2, Zn3 and Zn4": "6 F at 1.94 to 2.12 Å [ZnF₆ octahedron, angles 78 to 103°]", "F1": "2 Zn at 1.99 and 2.01 Å (122° apart) and 2 Sr at 2.72 and 2.89 Å", "F2": "3 Zn (1 at 1.98, 1 at 2.03 and 1 at 2.04 Å)", "F3 and F8": "2 Zn at 1.94 to 1.99 Å (122 to 125° apart) and 1 Sr at 2.56 to 2.76 Å", "F4": "2 Zn at 1.99 and 2.02 Å (124° apart) and 2 Sr at 2.60 and 3.02 Å", "F5 and F9": "2 Zn at 2.01 to 2.12 Å (96 to 97° apart) and 2 Sr at 2.65 to 2.90 Å", "F6": "3 Zn (1 at 2.04, 1 at 2.06 and 1 at 2.08 Å) and 1 Sr at 2.77 Å", "F7": "3 Zn (1 at 2.06 and 2 at 2.10 Å) and 1 Sr at 3.01 Å"}, "shortest_distances_of_other_pairs_Å": {"Zn–Zn": 3.04, "Sr–Zn": 3.5}, "lowest_mixture_of_other_formulas": [{"formula": "ZnF2", "space_group": "P4_2/mnm", "share_of_atoms": 0.778, "formation_energy_eV_per_atom": -2.591, "structure_is_from": "the Materials Project"}, {"formula": "SrF2", "space_group": "Fm-3m", "share_of_atoms": 0.222, "formation_energy_eV_per_atom": -4.24, "structure_is_from": "the Materials Project"}], "energy_above_that_mixture_meV_per_atom": 21}, "notes_on_the_results": {"notes": ["Through its 12 F, Sr shares faces with 1 Sr and 3 Zn, edges with 2 Sr and 5 Zn, and corners with 7 Zn. Through its 6 F, each Zn shares faces with 0 to 2 Sr, edges with 1 to 2 Sr and 1 to 3 Zn, and corners with 1 to 4 Sr and 4 to 6 Zn (Zn–F–Zn 122 to 134°).", "The relaxed crystal is itself among the listed phases, one built by analogy with a form of Ba₂Zn₇F₁₈.", "No moments survive from a start with parallel spins.", "The band gap is indirect, from the zone-boundary point k = (0.5, 0, −0.5) to Γ. The least direct gap lies at Γ. Here k is in the reciprocal axes of the conventional cell."]}, "run_times": {"relaxation_and_ground_state": ["The learned potential PET-MAD, first guess at the structure, which DFT may not use (27 atoms): 20 s on 4 vCPUs (AMD EPYC).", "r²SCAN single point, 2 runs (27 atoms): 13 s (36 k-points, spin-polarised) and 15 s (120 k-points) on 16 vCPUs (AMD EPYC).", "r²SCAN relaxation (27 atoms, 36 k-points, 5 steps): 11 s on 16 vCPUs (AMD EPYC).", "r²SCAN single point with band energies, 2 runs (27 atoms, 36 k-points): 16 s (bands at 44 k-points) and 24 s (bands at 140 k-points) on 16 vCPUs (AMD EPYC).", "Together these used 22 vCPU-minutes."]}}